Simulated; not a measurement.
{"material": "amorphous SiO₂/largely crystalline HfO₂ with an oxide layer of 50% Mo and 50% Zr", "family": "dipole layers between amorphous silica and largely crystalline hafnia", "design": {"dopant": "Zr", "codopant": "Mo", "share": 50}, "added_cations_1e14_per_cm2": {"Mo": 3.63, "Zr": 3.63}, "method": "Learned potentials made this structure. NEP89 quenched the two films, and PET-MAD relaxed them, and then, with every mass set to 25 u, melted the middle of the stack at 5000 K, held it at 3200 K for 4.5 ps, cooled it to 1400 K in 9 ps and then to 100 K, and relaxed it. r²SCAN at 500 eV (PAW, Γ point, dipole correction) then relaxed it for up to 12 steps, towards 0.12 eV/Å. Atoms tagged 0 stayed where the potentials put them, and those tagged 2 moved as one body. The undoped stacks' and crystalline oxides' values were calculated beforehand in the DFT code, with the same PAW files. A threshold shift is the vacuum step of a blank, which is the same stack with a layer of HfO₂, less this stack's.", "check_against_measurements": "This method missed its check: for six elements, differences between mean shifts were 0.32 V off, where 0.25 was allowed and predicting no change gives 0.44. That supports a large change's direction, and not its size. The other quantities are unchecked. No measured shift was compared for Mo. No measured shift was compared for Zr.", "limits": "There is no silicon channel, gate metal or fixed charge, and the layer was put at the interface by hand. The potentials have no explicit long-range electrostatics. PET-MAD's energies favour large dipoles more than r²SCAN's do, so it probably exaggerates differences between layers. The slab's free faces can set its gap. The melt's height is fixed by an assumed volume for each oxide, which the added thickness mostly repeats.", "note": "This is one small glass. Its step scatters from glass to glass by 0.6 to 1.2 V, depending on the layer, so only the mean of many is a prediction. A state's shares are as the DFT code divides it among the atoms, and another division would give other shares.", "zero_of_the_shifts": "The blank only adds HfO₂ to HfO₂, which should shift nothing, yet its vacuum step lies 0.26 ± 0.05 V from that of the stack with no layer, for an unknown cause. So the zero of these shifts is unsure by about that much, and those from the blank were mostly more negative than the measured ones. This layer's mean shift is negative from the blank and positive from the stack with no layer, so the calculation doesn't show which way it moves a threshold.", "threshold_shift_of_all_cells_V": {"mean": -0.153, "standard_error": 0.071, "cells": 123, "mean_from_the_stack_with_no_layer": 0.115}, "r2SCAN": {"vacuum_step_hafnia_less_silica_eV": 1.123, "slab_gap_eV": 2.286, "highest_filled_state_shares": {"O": 0.96, "Si": 0.0, "Hf": 0.04, "Mo": 0.0, "Zr": 0.0}, "lowest_empty_state_shares": {"O": 0.38, "Si": 0.0, "Hf": 0.03, "Mo": 0.58, "Zr": 0.01}, "threshold_shift_V": -1.871, "largest_force_left_eV_per_angstrom": 0.103, "dopants": {"Mo": {"effective_coordination_number": 4.21, "oxygen_bond_angstrom": 1.808, "share_of_its_oxygens_on_Si": 0.06, "share_of_its_oxygens_on_Hf": 0.5}, "Zr": {"effective_coordination_number": 5.57, "oxygen_bond_angstrom": 2.083, "share_of_its_oxygens_on_Si": 0.21, "share_of_its_oxygens_on_Hf": 0.42}}, "Si_O_Si_bridges": 45, "oxygens_on_one_Si": 5, "O_O_bonds": 0}, "structure_from_the_learned_potentials": {"cell_angstrom": [10.5, 10.5, 30.0], "elements": "O Si Si O Si Si O O O O O O O O Si Si O Si O O Si O Si O O O O O O O O O Si Si Si Si O Si O O O O O O O O O Si Si Si O O Si O Si Si Si O O Si O Si O O O O O O O O Si O O O O Hf O Hf Hf O O Hf O O Hf O O O O O O O O O Hf O O O O Hf Hf O Hf Hf Hf O O Hf O Hf O O Hf Hf Hf O Hf O Hf Hf O Hf O O O O O O O O O O O O Hf O O Hf O O Hf Hf O O O O O O O Mo O O O O O Zr O Mo O O O Zr O Zr O O O O O Mo Zr Mo", "tags": "0011110101001001111010101000011110000011100111111000010001011110000010012121122121112112222211121212122112222122222112121111111221211112222112121111111111111111111111111111", "positions_angstrom": [[3.792, 8.636, 7.692], [7.759, 6.128, 5.959], [8.94, 0.906, 8.891], [5.538, 9.171, 12.538], [10.432, 8.715, 8.884], [1.995, 9.665, 10.976], [2.529, 9.743, 5.763], [4.043, 5.204, 9.865], [0.84, 8.974, 7.566], [9.655, 7.331, 9.006], [9.82, 1.981, 8.094], [0.315, 0.647, 6.074], [0.849, 8.832, 10.185], [5.934, 2.507, 5.668], [5.158, 8.145, 8.433], [6.652, 9.874, 13.509], [7.642, 3.107, 11.681], [3.186, 1.132, 9.139], [5.959, 0.028, 14.816], [5.305, 6.587, 8.051], [1.168, 1.406, 12.866], [7.894, 6.068, 7.57], [4.802, 5.339, 11.299], [7.062, 10.428, 5.623], [6.621, 3.318, 9.347], [6.581, 5.103, 5.511], [7.075, 1.338, 7.821], [5.059, 8.904, 5.385], [7.426, 7.683, 5.55], [5.072, 8.362, 10.034], [2.997, 8.754, 11.86], [4.256, 1.552, 12.712], [7.405, 4.204, 10.487], [0.003, 4.905, 6.098], [1.467, 10.311, 6.848], [2.9, 5.617, 5.892], [6.392, 8.9, 7.69], [5.436, 4.038, 5.976], [4.254, 4.055, 12.084], [4.525, 6.734, 12.035], [6.253, 1.073, 10.424], [0.161, 3.307, 5.944], [8.515, 2.015, 5.772], [6.408, 5.324, 11.044], [1.163, 0.403, 11.58], [8.761, 1.249, 10.407], [3.212, 2.348, 10.226], [7.488, 1.51, 11.43], [6.003, 1.861, 9.039], [7.073, 1.446, 6.202], [10.377, 5.223, 7.697], [4.625, 1.343, 8.4], [3.629, 8.592, 6.056], [8.691, 4.904, 9.781], [6.535, 8.962, 6.052], [9.963, 1.967, 6.474], [4.356, 5.309, 8.316], [1.946, 2.773, 12.446], [9.2, 5.596, 5.377], [3.455, 2.653, 11.859], [3.089, 10.265, 9.943], [4.55, 8.3, 11.604], [9.245, 9.876, 8.676], [1.372, 5.433, 5.424], [4.016, 4.548, 5.305], [2.956, 5.472, 7.517], [5.168, 4.098, 7.591], [2.117, 0.875, 7.921], [10.21, 1.775, 13.4], [3.246, 7.139, 5.484], [9.157, 5.873, 8.55], [7.43, 0.581, 12.7], [4.303, 7.405, 24.695], [0.805, 8.939, 21.076], [0.806, 10.219, 24.65], [7.74, 4.356, 17.425], [4.397, 9.077, 21.139], [0.805, 3.599, 23.16], [4.306, 8.851, 23.173], [5.995, 1.2, 20.301], [6.057, 5.014, 22.679], [2.489, 3.021, 20.15], [0.412, 6.524, 17.468], [1.552, 9.782, 18.098], [4.304, 3.598, 23.162], [2.958, 4.814, 16.682], [2.278, 4.89, 19.342], [6.057, 10.264, 22.689], [0.804, 4.965, 24.635], [7.802, 10.218, 24.65], [7.807, 4.966, 24.635], [2.555, 5.013, 22.679], [0.401, 3.833, 15.919], [6.753, 10.145, 18.065], [6.859, 1.036, 16.76], [7.802, 2.161, 24.691], [7.832, 3.588, 20.994], [7.802, 7.406, 24.694], [7.563, 8.695, 21.026], [6.054, 6.261, 24.265], [1.024, 4.704, 17.515], [4.303, 2.159, 24.693], [0.805, 8.853, 23.176], [9.527, 7.988, 20.538], [9.393, 7.569, 16.989], [2.555, 2.484, 22.878], [9.555, 7.738, 22.884], [7.805, 8.852, 23.174], [9.553, 10.265, 22.694], [6.1, 3.093, 20.044], [6.054, 7.738, 22.882], [2.554, 10.265, 22.691], [9.554, 6.26, 24.265], [9.553, 1.017, 24.274], [2.554, 6.26, 24.265], [6.289, 5.129, 19.246], [9.564, 4.679, 20.537], [0.805, 2.161, 24.69], [2.645, 9.679, 20.375], [6.054, 1.014, 24.272], [1.427, 2.763, 18.3], [2.442, 6.357, 20.644], [8.18, 3.613, 15.728], [2.126, 7.989, 15.988], [8.314, 6.276, 20.65], [7.788, 8.805, 13.896], [4.36, 6.311, 21.039], [9.554, 2.486, 22.88], [4.309, 10.217, 24.647], [8.558, 0.964, 15.944], [4.306, 4.964, 24.636], [4.285, 3.402, 21.005], [0.749, 3.548, 21.049], [6.08, 7.7, 19.148], [5.973, 9.83, 19.882], [9.555, 5.013, 22.678], [6.053, 2.485, 22.879], [7.803, 3.6, 23.161], [2.555, 7.739, 22.883], [2.046, 1.06, 19.925], [6.279, 6.573, 20.848], [2.554, 1.016, 24.273], [9.278, 8.461, 18.714], [0.805, 7.405, 24.694], [2.552, 7.873, 19.4], [7.649, 6.421, 17.145], [2.039, 0.589, 13.977], [5.394, 8.039, 16.573], [0.643, 1.056, 16.345], [9.413, 7.866, 13.697], [9.909, 9.053, 15.829], [9.813, 0.914, 18.83], [0.487, 8.755, 13.504], [4.13, 9.905, 18.838], [5.634, 4.838, 16.706], [4.044, 1.034, 14.735], [5.407, 2.256, 15.898], [5.707, 6.686, 17.636], [9.505, 4.385, 18.504], [0.328, 6.331, 20.628], [9.408, 6.613, 14.923], [3.322, 8.58, 17.449], [3.338, 10.195, 16.016], [9.727, 2.41, 15.25], [4.007, 6.522, 17.972], [3.078, 2.593, 15.639], [6.958, 2.636, 18.155], [4.148, 2.945, 18.43], [9.219, 7.066, 12.219], [4.176, 3.54, 16.762], [1.266, 9.599, 15.316], [0.855, 0.968, 18.168]]}, "structure_after_r2SCAN": {"cell_angstrom": [10.5, 10.5, 30.0], "elements": "O Si Si O Si Si O O O O O O O O Si Si O Si O O Si O Si O O O O O O O O O Si Si Si Si O Si O O O O O O O O O Si Si Si O O Si O Si Si Si O O Si O Si O O O O O O O O Si O O O O Hf O Hf Hf O O Hf O O Hf O O O O O O O O O Hf O O O O Hf Hf O Hf Hf Hf O O Hf O Hf O O Hf Hf Hf O Hf O Hf Hf O Hf O O O O O O O O O O O O Hf O O Hf O O Hf Hf O O O O O O O Mo O O O O O Zr O Mo O O O Zr O Zr O O O O O Mo Zr Mo", "tags": "0011110101001001111010101000011110000011100111111000010001011110000010012121122121112112222211121212122112222122222112121111111221211112222112121111111111111111111111111111", "positions_angstrom": [[3.792, 8.636, 7.692], [7.759, 6.128, 5.959], [8.982, 0.909, 8.937], [5.493, 9.165, 12.451], [10.438, 8.704, 8.885], [1.973, 9.656, 10.962], [2.529, 9.743, 5.763], [4.021, 5.184, 9.853], [0.84, 8.974, 7.566], [9.638, 7.338, 8.97], [9.82, 1.981, 8.094], [0.315, 0.647, 6.074], [0.876, 8.769, 10.162], [5.934, 2.507, 5.668], [5.158, 8.145, 8.433], [6.545, 9.86, 13.485], [7.631, 3.113, 11.676], [3.182, 1.126, 9.147], [5.765, -0.1, 14.773], [5.305, 6.587, 8.051], [1.015, 1.368, 12.794], [7.894, 6.068, 7.57], [4.743, 5.293, 11.311], [7.062, 10.428, 5.623], [6.633, 3.316, 9.331], [6.581, 5.103, 5.511], [7.075, 1.338, 7.821], [5.059, 8.904, 5.385], [7.426, 7.683, 5.55], [5.04, 8.333, 10.021], [2.955, 8.734, 11.849], [4.117, 1.457, 12.655], [7.388, 4.209, 10.49], [0.003, 4.905, 6.098], [1.467, 10.311, 6.848], [2.9, 5.617, 5.892], [6.392, 8.9, 7.69], [5.436, 4.038, 5.976], [4.17, 4.01, 12.076], [4.465, 6.702, 12.018], [6.259, 1.074, 10.418], [0.161, 3.307, 5.944], [8.515, 2.015, 5.772], [6.349, 5.288, 11.045], [1.087, 0.396, 11.468], [8.757, 1.234, 10.444], [3.163, 2.352, 10.204], [7.469, 1.513, 11.457], [6.008, 1.858, 9.04], [7.073, 1.446, 6.202], [10.377, 5.223, 7.697], [4.625, 1.343, 8.4], [3.629, 8.592, 6.056], [8.67, 4.915, 9.778], [6.535, 8.962, 6.052], [9.963, 1.967, 6.474], [4.356, 5.309, 8.316], [1.822, 2.73, 12.395], [9.2, 5.596, 5.377], [3.349, 2.61, 11.861], [3.088, 10.25, 9.935], [4.499, 8.266, 11.584], [9.273, 9.886, 8.692], [1.372, 5.433, 5.424], [4.016, 4.548, 5.305], [2.956, 5.472, 7.517], [5.168, 4.098, 7.591], [2.117, 0.875, 7.921], [10.021, 1.71, 13.243], [3.246, 7.139, 5.484], [9.157, 5.873, 8.55], [7.322, 0.616, 12.738], [3.936, 7.126, 24.571], [0.458, 8.662, 20.946], [0.439, 9.941, 24.526], [7.405, 4.17, 17.325], [4.034, 8.796, 21.017], [0.438, 3.321, 23.036], [3.939, 8.572, 23.049], [5.623, 1.011, 20.161], [5.69, 4.736, 22.555], [2.126, 2.803, 20.01], [0.09, 6.352, 17.239], [1.194, 9.569, 17.889], [3.937, 3.32, 23.039], [2.555, 4.622, 16.634], [1.901, 4.689, 19.246], [5.69, 9.986, 22.565], [0.437, 4.686, 24.512], [7.436, 9.94, 24.526], [7.44, 4.687, 24.512], [2.188, 4.735, 22.556], [0.051, 3.622, 15.839], [6.453, 9.917, 18.022], [6.607, 0.844, 16.764], [7.435, 1.882, 24.567], [7.473, 3.338, 20.878], [7.435, 7.127, 24.57], [7.192, 8.454, 20.9], [5.687, 5.982, 24.142], [0.638, 4.519, 17.441], [3.936, 1.88, 24.57], [0.438, 8.574, 23.052], [9.164, 7.729, 20.416], [9.063, 7.389, 16.819], [2.189, 2.206, 22.754], [9.188, 7.46, 22.76], [7.438, 8.574, 23.05], [9.187, 9.986, 22.57], [5.736, 2.91, 19.935], [5.687, 7.459, 22.759], [2.187, 9.987, 22.567], [9.187, 5.981, 24.142], [9.186, 0.739, 24.151], [2.187, 5.982, 24.142], [5.972, 4.918, 19.074], [9.195, 4.43, 20.444], [0.438, 1.883, 24.566], [2.283, 9.461, 20.281], [5.687, 0.735, 24.148], [1.077, 2.546, 18.17], [2.084, 6.163, 20.544], [7.824, 3.408, 15.621], [1.911, 7.85, 15.828], [7.932, 6.026, 20.563], [7.688, 8.791, 13.804], [4.005, 6.018, 20.869], [9.187, 2.207, 22.756], [3.942, 9.938, 24.523], [8.269, 0.765, 15.832], [3.939, 4.686, 24.512], [3.908, 3.146, 20.884], [0.38, 3.292, 20.918], [5.729, 7.504, 19.025], [5.622, 9.635, 19.827], [9.188, 4.735, 22.554], [5.686, 2.207, 22.755], [7.436, 3.322, 23.037], [2.188, 7.461, 22.759], [1.661, 0.824, 19.789], [5.918, 6.383, 20.724], [2.188, 0.737, 24.149], [8.946, 8.187, 18.582], [0.438, 7.127, 24.57], [2.198, 7.668, 19.27], [7.324, 6.227, 16.976], [1.82, 0.49, 13.894], [5.09, 7.882, 16.445], [0.334, 0.912, 16.202], [9.267, 7.799, 13.573], [9.675, 8.857, 15.677], [9.447, 0.713, 18.644], [0.36, 8.662, 13.396], [3.771, 9.72, 18.76], [5.293, 4.662, 16.53], [3.825, 0.892, 14.699], [5.07, 1.973, 15.997], [5.398, 6.525, 17.5], [9.162, 4.205, 18.391], [-0.05, 6.078, 20.478], [9.172, 6.465, 14.702], [3.02, 8.378, 17.369], [3.061, 10.089, 15.964], [9.389, 2.232, 15.122], [3.694, 6.326, 17.833], [2.883, 2.588, 15.302], [6.685, 2.451, 18.098], [3.779, 2.793, 18.29], [9.036, 7.125, 12.03], [3.85, 3.431, 16.632], [1.039, 9.488, 15.247], [0.511, 0.76, 18.03]]}, "run_times": ["melt and quench of 2 cells with the learned potential PET-MAD, 64 runs (172 atoms): 2,144 to 6,633 s each on 4 vCPUs (AMD EPYC, Intel Xeon).", "r²SCAN relaxation, 127 runs (172 atoms): 118 to 975 s each on 16 vCPUs (AMD EPYC, Intel Xeon).", "HSE06 single point, 4 runs (172 atoms): 532 to 841 s each on 16 vCPUs (AMD EPYC)."]}